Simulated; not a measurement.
{"material": "amorphous Hf₉₃La₇ oxynitride with 35% N", "nominal_atomic_percent": {"Hf": 34.8, "La": 2.62, "N": 21.9, "O": 40.68}, "how_its_cells_were_made": "The learned potential PET-MAD-S 1.6 cooled 6 melts of about 102 atoms (starting temperature 4300 to 4500 K) at 95 to 300 K/ps, with its pressure corrected to DFT's, to 45% of their starting temperature, and then to 300 K in a few ps. VASP, in r²SCAN+rVV10 without spin, then relaxed each glass's atoms and volume at 0 K. Springs kept the hot anions from pairing. So fast a quench leaves more disorder than a real glass has, and the composition may really crystallise or unmix.", "cell": "Number 4 of 6. One cell's values scatter about the glass's.", "atoms_in_the_cell": {"Hf": 36, "La": 3, "N": 23, "O": 42}, "structure": {"method": "A learned potential's quench, last relaxed in r²SCAN+rVV10 by our DFT code.", "cubic_cell_side_angstrom": 11.093, "positions_angstrom": {"Hf": [[2.39, 4.76, 3.37], [4.81, 4.12, 6.48], [6.13, 10.02, 8.36], [1.79, 3.2, 6.27], [6.0, 9.7, 3.34], [7.59, 4.77, 7.95], [2.09, 6.6, 11.09], [10.16, 4.88, 5.89], [2.31, 6.31, 7.7], [9.66, 10.71, 8.52], [2.08, 2.82, 0.79], [7.26, 1.45, 9.58], [8.21, 6.41, 2.75], [10.98, 2.22, 3.46], [0.25, 10.76, 5.76], [8.36, 1.97, 6.13], [5.78, 6.96, 5.08], [3.47, 8.97, 6.3], [10.64, 0.83, 0.3], [5.46, 6.89, 8.38], [7.15, 7.93, 10.86], [5.39, 0.99, 6.17], [8.57, 8.09, 6.28], [8.0, 2.9, 2.35], [10.79, 8.69, 0.82], [9.16, 9.97, 3.46], [3.01, 7.81, 3.17], [5.23, 5.32, 2.11], [10.53, 4.55, 0.67], [7.68, 10.89, 1.03], [10.42, 2.96, 8.94], [9.6, 6.83, 9.07], [3.87, 4.39, 9.78], [1.26, 9.1, 9.13], [11.06, 7.58, 3.97], [5.09, 2.43, 0.95]], "La": [[4.21, 9.82, 0.19], [2.93, 0.4, 3.41], [2.97, 1.04, 8.64]], "N": [[9.22, 3.52, 7.1], [10.95, 10.17, 10.26], [3.49, 3.55, 2.21], [9.71, 0.53, 6.61], [7.09, 1.76, 0.63], [4.5, 10.47, 7.18], [7.53, 0.0, 3.14], [4.09, 6.88, 6.7], [7.36, 8.31, 4.31], [7.15, 0.57, 7.48], [8.82, 4.68, 1.77], [0.26, 2.74, 10.78], [6.36, 2.85, 6.12], [9.17, 6.29, 7.04], [9.4, 1.33, 9.67], [3.24, 6.45, 1.69], [9.65, 10.35, 1.46], [10.23, 8.95, 5.22], [3.56, 2.45, 10.47], [5.56, 8.46, 9.69], [6.42, 9.35, 1.29], [7.45, 6.45, 9.23], [3.44, 6.47, 9.43]], "O": [[0.94, 2.35, 7.89], [0.76, 3.94, 2.22], [9.75, 2.03, 1.79], [0.63, 7.06, 9.18], [9.06, 2.73, 4.25], [5.17, 4.51, 0.21], [9.22, 7.84, 10.84], [7.45, 3.31, 9.25], [3.03, 4.22, 7.78], [0.64, 10.54, 7.77], [4.3, 6.12, 3.85], [10.53, 0.27, 3.91], [0.79, 5.06, 6.89], [9.71, 6.06, 4.26], [1.68, 6.6, 4.3], [6.71, 5.65, 3.74], [4.18, 0.78, 1.5], [0.55, 3.83, 4.69], [6.69, 6.63, 1.31], [9.95, 4.86, 9.72], [6.42, 5.61, 6.44], [3.75, 2.1, 6.61], [5.08, 0.22, 4.38], [7.8, 10.27, 9.97], [9.27, 8.73, 8.08], [6.57, 8.29, 7.03], [5.43, 4.68, 8.41], [3.87, 9.48, 2.49], [1.16, 1.23, 1.86], [1.33, 1.48, 5.05], [9.6, 8.0, 2.54], [3.22, 4.12, 5.11], [4.56, 8.55, 4.61], [1.72, 8.59, 0.07], [1.06, 8.58, 2.61], [0.17, 6.42, 0.84], [1.87, 8.26, 7.29], [2.91, 10.06, 9.38], [6.08, 3.46, 2.49], [5.41, 0.39, 9.7], [2.05, 4.62, 10.85], [2.13, 9.82, 5.04]]}}, "density": {"method": "The volume that VASP's r²SCAN+rVV10 gave after the learned potential's quench.", "known_error": "It was 4% from the measured density (root mean square) in 45 oxide glasses and dense films.", "g_per_cm3": 9.53}, "thermal_conductivity": {"method": "Calculated by the harmonic theory of Allen and Feldman, in r²SCAN+rVV10 without spin, by our plane-wave PAW DFT code. That relaxed the cell's atoms again at its volume, to 0.003 eV/Å, and found its force constants by perturbation theory, at 500 eV and Γ. They were interpolated to 4×4×4 wavevectors, with the long-ranged forces of the Born charges. A mode's diffusivity sums its couplings to the others by the heat flux, and we gave that sum's delta function a Gaussian's standard deviation of 1.1 meV, which is four spacings of the lower half of the modes. The modes have Bose–Einstein statistics, and the structure is frozen at every temperature. Anharmonicity, the long free paths of sound waves, any electrons' heat and a film's interfaces are left out.", "known_error": "It usually reads low, and it failed its check on films. For about 55 bulk oxide glasses at room temperature, it gave a median 0.8 of the measured value, and 0.65 to 1.1 for eight in ten. About a quarter of those were measured as diffusivities, which we multiplied by our own heat capacities. For 19 oxide and nitride films the median was 0.8 too, but that range was 0.5 to 1.6, and it predicted the changes between one laboratory's films no better than assuming none. In–Zn and In–Ga–Zn oxides read 0.45 to 0.75, and no oxide of Hf or Zr could be checked. Other temperatures are nearly unchecked, and the cold values can be much lower still, as Si₃N₄'s was at 100 K.", "at_300_k_w_per_m_k": 0.805, "along_x_y_and_z_at_300_k_w_per_m_k": [0.812, 0.833, 0.77], "by_temperature_w_per_m_k": {"100 K": 0.416, "150 K": 0.557, "200 K": 0.666, "250 K": 0.746, "300 K": 0.805, "400 K": 0.879, "500 K": 0.92, "600 K": 0.945}}, "dielectric_response": {"method": "Perturbation theory in r²SCAN+rVV10 by our DFT code, on a shifted 2×2×2 mesh, with the ions' part from the harmonic modes at Γ. One soft mode can dominate that part in a cell.", "known_error": "These weren't themselves checked against measurements. In 356 oxide cells both constants were a median 2% above those of a method in VASP, whose static constant erred by about 25% against measured oxides. That one was 1.6 to 1.8 times too high for five of nine films with much La or Zr, and only 0.4 to 0.6 of the four highest measured constants, those of Nb₂O₅, SrTa₂O₆, LaLuO₃ and a bismuth borate.", "electronic_dielectric_constant": 5.48, "static_dielectric_constant": 23.3, "mean_born_charges_e": {"Hf": 4.83, "La": 4.39, "N": -3.22, "O": -2.69}}, "notes_on_the_results": {"remarks": ["2 of the 6 melts showed Bragg peaks at first, and ended amorphous only when cooled again, faster."]}, "run_times": ["r²SCAN+rVV10 relaxation, perturbation theory with a field and Allen–Feldman sums in our DFT code (104 atoms): 1,025 s on 16 vCPUs (AMD EPYC)."]}